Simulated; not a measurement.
{"property": "how strain changes a hop's barrier", "host": "zinc-blende GaSb", "formula": "GaSb", "defect": "an interstitial Pt", "symbol": "Pt_i", "charges": [0], "method": "Plane-wave PAW DFT, as the runs below name it.", "no_result": "The saddle search stopped at step 7 on a point that it couldn't confirm as either a saddle or a minimum.", "run_times": ["r²SCAN relaxation and search for lower states of the perfect supercell, in the DFT code (256 atoms): 449 s on 32 vCPUs (AMD EPYC).", "r²SCAN relaxation and search for lower states, in the DFT code (257 atoms): 1,232 s on 32 vCPUs (AMD EPYC 9755).", "r²SCAN relaxations and searches for lower states under strain of the perfect supercell, in the DFT code, 4 runs (256 atoms): 1,095 to 2,344 s each on 32 vCPUs (AMD EPYC, Intel Xeon).", "r²SCAN relaxations and searches for lower states under strain, in the DFT code, in which at least one calculation stopped for want of memory (257 atoms): 1,806 s on 32 vCPUs (AMD EPYC 9755).", "r²SCAN relaxations and searches for lower states under strain, in the DFT code (257 atoms): 5,161 s on 32 vCPUs (AMD EPYC).", "r²SCAN saddle search and search for lower states, in the DFT code, 2 runs: 3,824 to 3,853 s each on 32 vCPUs (AMD EPYC 9755, Intel Xeon 6975P-C)."]}